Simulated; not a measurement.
{"formula": "Ta2Sb2S7", "space_group": "Imm2", "property": "point defect", "of": {"defect": "F on S's site", "site": ["S", "4d", 0, 0.3072, 0.1767]}, "method": {"name": "r²SCAN+rVV10 supercell at one k-point, searched from several starting structures in PBEsol, corrected for its size, and set against HSE06's band edges", "program": "VASP 6.6.1, with our DFT code for the band edges and the permittivity, and pydefect 0.10.1 for the correction"}, "notes": ["Charges from +1 to −1 were calculated, in a supercell of 55 atoms whose images lie 12.2 Å apart. There, at one mean-value k-point, away from Γ, VASP relaxed 15 defect structures with PBEsol, and then, with r²SCAN+rVV10, the best at each charge that the defect held. A relaxation stops, often at its first step in the second functional, once it is predicted to gain under 4 meV more in the first or 8 meV in the second, and that gain is counted. One that runs out of steps may have up to 50 meV left. The size correction (after Kumagai and Oba) uses a static permittivity of 10 to 81 by axis. Of three sites it is on the one that is lowest at a charge of +1, by 0.28 and 0.32 eV in PBEsol. Its other charges were started only there, and on another site its levels may differ. Of the four sites that S has, only three were calculated.", "Only the nearest neighbours are listed, so longer bonds may be left out."], "caution": "Some of these results are doubtful; see the notes after them.", "structure": {"cell": {"a": 3.467, "b": 13.276, "c": 12.176}, "sites": [["Ta", "2a", 0, 0, 0], ["Ta", "2b", 0, 0.5, 0.2583], ["Sb", "4d", 0, 0.2009, 0.5314], ["S", "2a", 0, 0, 0.6011], ["S", "4d", 0, 0.1147, 0.8477], ["S", "4d", 0, 0.3072, 0.1767], ["S", "4d", 0, 0.3909, 0.5844]], "relaxed_in": "r²SCAN+rVV10", "starting_structure": "a calculated one from the Alexandria database"}, "values": {"host_band_gap_eV": 0.65, "stable_charges": null, "transition_levels": [{"charges": "0/-1", "above_valence_band_eV": null, "below_conduction_band_eV": null}], "formation_energy_with_fermi_level_at_valence_band_top_eV": {"+1": 0.98, "0": null, "-1": 0.94}, "formation_energy_with_fermi_level_in_mid_gap_eV": null, "growth_for_these_energies": {"favours_the_defect": "most", "chemical_potentials_from_elements_at_0_K_eV": {"F": -3.67, "S": -0.52}, "in_equilibrium_with": ["the phases into which the crystal would decompose, in its place", "solid TaS₂ from the Materials Project", "solid TaF₅ from the Materials Project", "solid Ta₂₇S₅₀ from the Materials Project"]}}, "ground_state": {"method": "r²SCAN+rVV10", "program": "our DFT code", "energy_above_hull_meV_per_atom": 108, "magnetic_order": "none"}, "notes_on_the_results": {"notes": ["Aligned by the mean electrostatic potential, HSE06's valence-band top lies 0.13 eV below r²SCAN+rVV10's, and its conduction-band bottom 0.16 eV above r²SCAN+rVV10's, whose gap is 0.36 eV with the supercell's settings. These values leave out spin–orbit coupling, which narrows the ground state's gap by 0.02 eV. Unless it is said below, a deep level stays put while those edges move, so its depth changes by that edge's shift.", "It isn't known whether the defect can turn positive.", "At a charge of −1, it has 1 Sb at 1.97 Å and 1 S at 2.82 Å, where S had 2 Sb at 2.48 Å, 1 Ta at 2.75 Å and 2 S at 2.90 Å (of which 1 Ta is now 3.49 Å away, 1 Sb is now 3.06 Å away and 1 S is now 3.18 Å away), and lies 0.6 Å off the site.", "At a charge of +1 it or the atoms near it can rearrange, but the best such structure that was found misses being stable by 0.06 eV where it comes nearest: it has 1 Ta at 2.16 Å, 1 Sb at 2.45 Å and 2 S at 2.70 to 2.76 Å, where S had 2 Sb at 2.48 Å, 1 Ta at 2.75 Å and 2 S at 2.90 Å (of which 1 Sb is now 2.72 Å away), and lies 0.6 Å off the site.", "These energies put the crystal 108 meV per atom above its competing phases of other formulas, so it is taken as level with them, which narrows the chemical potentials' range or fixes them.", "The charge +1 would be stable if its energy weren't taken to move with the valence-band top from r²SCAN to HSE06. In our runs HSE06 gave about two thirds of such defects a positive charge, so any level near that band may be wrong, and +1 may be stable. The hole at a charge of 0 may then be deep, so that charge's energy and levels aren't settled. That charge may be the lowest in mid-gap, so the energy there isn't settled.", "These numbers aren't settled, and are only for information. The charges that came out stable are 0 and −1. With the Fermi level at the valence-band top, the formation energy came out at 0.92 eV at a charge of 0. Counted from the valence-band top, the runs put the level (0/−1) at 0.03 eV. In mid-gap the formation energy came out at 0.62 eV.", "F₂ is taken as no richer than at 1000 K and 1 bar, and all else is at 0 K. No growth is in equilibrium with so unstable a crystal. Its own atoms' chemical potentials are on average 0.11 eV higher than those that are used, and one element's may be many times that, which would shift the formation energies, but not the levels.", "The remaining notes are on the crystal's structure and ground state.", "In r²SCAN+rVV10, a gap as narrow as this crystal's is often half the real one, or less."], "on_the_method": {"known_error": "Twenty donors' levels were 0.15 eV from measured ones on average, but the seven deeper than 0.1 eV were 0.4 off and the worst 1.4; formation energies were 0.5 eV off for Schottky and Frenkel pairs, nearly all in halides, and a like calculation of neutral oxygen vacancies was 0.8 eV off."}}, "run_times": {"this_property": ["Our DFT code, r²SCAN single point, 2 runs (11 atoms): 8 s (48 k-points) and 16 s (135 k-points) on 4 vCPUs (AMD EPYC).", "Our DFT code, r²SCAN single point with band energies (11 atoms, 81 k-points, bands at 102 k-points): 15 s on 16 vCPUs (AMD EPYC).", "Our DFT code, r²SCAN single point with band energies, 2 runs (11 atoms, 81 k-points): 17 s (bands at 4 k-points) and 24 s (bands at 41 k-points) on 4 vCPUs.", "Our DFT code, HSE06 single point with band energies (11 atoms, 81 k-points, bands at 7 k-points): 3.1 min on 16 vCPUs (Intel Xeon).", "Our DFT code, HSE06 single point (11 atoms, 81 k-points): 1.7 min on 16 vCPUs (Intel Xeon).", "Our DFT code, r²SCAN DFPT Γ-point phonons, permittivity and Born charges with their ground state (11 atoms, 135 k-points, further k-points of its own for the field's response): 3.1 min on 16 vCPUs (Intel Xeon).", "Our DFT code, r²SCAN DFPT Γ-point phonons with their ground state (11 atoms, 640 k-points): 7.6 min on 16 vCPUs (Intel Xeon).", "pydefect, finite-size charge corrections, 13 runs: 2 to 3 s each on 4 vCPUs (AMD EPYC), summing to 32 s.", "Its runs, timed or not, include those on the perfect crystal, and any on an element, but not those behind its hull of competing phases."]}}